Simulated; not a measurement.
{"step": "cyclo[CH2CH2CHCHCH]* → CpH* + H*", "abbreviations": {"CpH": "cyclopentadiene, C5H6"}, "face": "θ-CuAl₂(001)", "about": "Part of a network of reactions for the thermal atomic layer deposition of CuAl2 on itself. The slab was cut from the crystal at rev-vdW-DF2's lattice (a = 6.044, c = 4.870 Å), and is 7.1 Å thick, with its lowest 55% of atoms held and Al outermost. In rev-vdW-DF2 it had the lowest surface energy of 29 endings of 9 low-index faces that aren't polar, each in its smallest cell, at chemical potentials midway between those of the film's equilibria with its two neighbouring solids. In rev-vdW-DF2's tests of this slab with Cl, CO and an adatom, a finer k-mesh than the energies' moved an energy of adsorption by up to 0.07 eV (5.8%), a wider cell (where the site was the same) by 0.02 eV (1.8%), and more held layers by 0.10 eV (8.0%), where the percentages are of those energies' mean size. The film is taken to be this form of the crystal, though it may grow in another, or be amorphous.", "method": "Plane-wave PAW DFT in our DFT code. rev-vdW-DF2 made the structures and vibrations, from starts that learned potentials proposed, and r²SCAN+rVV10, optB88-vdW and RPBE are single points on those structures. optB88-vdW is close kin to rev-vdW-DF2, so their agreement shows little, and RPBE has no dispersion, so it binds large fragments too weakly. A star marks what is adsorbed. Each fragment is alone in its cell on a clean face, where a film that grows is crowded and rough. Energies are electronic, with no zero-point energy unless they say so. The slab is Al64Cu24, with its lowest 48 atoms held, in a cell of 1.46 nm² by 25 Å, with a dipole correction. Its k-mesh is 3×3 for structures and 3×3 for energies, which are extrapolated from a Gaussian smearing of 0.2 eV. Each energy had a search for lower electronic states. rev-vdW-DF2's also tested for a magnet, and the other methods have spin only where it found one. Wavenumbers are with the slab held still, so by the reduced mass the stretch of a bond to one of its atoms is too low, by up to about half where that atom is much the lighter. Reactants and products are each at their lowest found, and apart, from runs that aren't among those timed here. Atoms count as bonded within 1.22 times the sum of their covalent radii plus 0.1 Å, and hollows of different stacking aren't told apart.", "search": "The learned potential PET-MAD began 18 scans and 40 guesses with the bonds half made, and refined the lowest, which it also tried at 24 other places. Another learned potential climbed from 32 copies of the lowest tops. DFT tried 2 of the lowest paths, and a lower one may exist. Moves between sites and conformers are taken to be faster than the step. One calculator jumped between all these structures, which is the likely cause of any warning on its trajectory's energy.", "known_errors": ["Against 15 barriers of small molecules on Ru, Rh, Ir and NiAl, derived from measurements (three are those of functionals that match molecular beams, one of them RPBE), the mean absolute error was 0.41 eV (46% of the mean size) in rev-vdW-DF2, 0.50 (55%) in r²SCAN+rVV10, 0.35 (39%) in optB88-vdW and 0.16 (18%) in RPBE. On average rev-vdW-DF2 put the 7 from the gas 0.56 eV (77%) too low, the 5 splittings on the surface 0.29 eV (31%) too low and the 3 recombinations 0.28 eV (22%) too high. In rev-vdW-DF2, 29 differences between them of over 0.2 eV (0.87 on average) were 58% off, and 86% had the right sign. So rev-vdW-DF2 missed our pass mark (0.2 eV and 25%, with differences under 50% off and 85% right in sign). RPBE met it. Trends between faces are barely tested. No measured case had a halogen, a precursor or a large ligand, or was on Mo or a silicide.", "A random 162 steps were searched again on PET-MAD alone, about three times as hard and from another seed. In rev-vdW-DF2 its top was over 0.1 eV lower (about 14% of a typical barrier) in 24, and that much higher in 11. Only 10 of the lower ones were converged saddles that lead to the products, and those were at most 0.5 eV lower.", "As a test of the program alone, VASP made r²SCAN+rVV10 single points on the same structures for 1099 steps of smaller fragments without spin. Its barriers differed from our DFT code's by a mean 0.004 eV (0.6% of their mean size), and by at most 0.03."], "outcome": "The top is a saddle that was converged on DFT's forces, with a negative curvature along its mode. DFT relaxations from its two sides gave the structures before and after it. Those could stop at 0.05 eV/Å, so either may be a shelf and no true minimum.", "top_above_the_reactants_eV": {"rev-vdW-DF2": 1.09, "r²SCAN+rVV10": 1.14, "optB88-vdW": 1.11, "RPBE": 1.17, "range": "0.08 eV, 7% of their mean size (0.05 eV without RPBE)"}, "reaction_energy_eV": {"rev-vdW-DF2": 0.36, "r²SCAN+rVV10": 0.4, "optB88-vdW": 0.35, "RPBE": 0.38, "range": "0.05 eV, 13% of their mean size (0.05 eV without RPBE)", "signs": "agree"}, "rates": {"about": "By transition-state theory, at kT/h over the highest in free energy of the top and the two sides, with no tunnelling, diffusion or count of equivalent paths. Where two fragments meet, a constant is per site, and is to be multiplied by both coverages. The adsorbate's atoms vibrate harmonically on a rigid slab, with imaginary modes and those under 50 cm⁻¹ raised to that, which understates the entropy of what is loosely bound.", "°C": [200, 300, 400], "forward": {"rev-vdW-DF2_zero_point_change_to_the_top_eV": -0.19, "rev-vdW-DF2_prefactor_over_the_top_at_300_°C_per_s": "4.9e+12", "log10_rate_constant_per_s": {"rev-vdW-DF2": [3.0, 4.8, 6.0], "r²SCAN+rVV10": [2.5, 4.3, 5.6], "optB88-vdW": [2.8, 4.6, 5.9], "RPBE": [2.2, 4.1, 5.4], "range": [0.8, 0.7, 0.6], "range_without_RPBE": [0.5, 0.5, 0.4]}}, "backward": {"rev-vdW-DF2_zero_point_change_to_the_top_eV": -0.05, "rev-vdW-DF2_prefactor_over_the_top_at_300_°C_per_s": "2.1e+12", "log10_rate_constant_per_s": {"rev-vdW-DF2": [5.1, 6.4, 7.3], "r²SCAN+rVV10": [5.0, 6.3, 7.2], "optB88-vdW": [4.7, 6.1, 7.0], "RPBE": [4.5, 5.9, 6.8], "range": [0.6, 0.5, 0.5], "range_without_RPBE": [0.4, 0.3, 0.3]}}}, "in_rev-vdW-DF2": {"apart": {"cyclo[CH2CH2CHCHCH]*": "C to 1 Al (×3)", "CpH*": "C to 1 Al (×2)", "H*": "H to 1 Al"}, "along_the_path": {"before": {"eV_against_the_top_on_the_structures_mesh": -1.09, "parting_C5–H7_Å": 1.11, "bonded": "C to 1 Al (×3)"}, "top": {"eV_against_the_top_on_the_structures_mesh": 0.0, "parting_C5–H7_Å": 1.76, "bonded": "C to 1 Al (×3); H to 1 Al"}, "after": {"eV_against_the_top_on_the_structures_mesh": -0.53, "parting_C5–H7_Å": 3.07, "bonded": "C to 1 Al (×3); H to 1 Al"}}, "at_the_top": {"bonds_to_the_slab_Å": {"C1–Al(s)": [2.06], "C3–Al(s)": [2.16], "H7–Al(s)": [1.75], "C11–Al(s)": [2.0]}, "own_bonds_Å": {"C1–C3": 1.53, "C3–C5": 1.42, "C5–C8": 1.5, "C1–C11": 1.56, "C8–C11": 1.55}, "bader_charge_e": -2.14, "bader_charges_e": {"C1": -0.6, "C3": -0.43, "C5": -0.04, "C8": 0.04, "C11": -0.61}, "work_function_eV": {"clean": 4.06, "with_it": 3.79}, "largest_move_of_a_slab_atom_Å": 0.59, "wavenumbers_cm-1": "708i 125 152 198 220 336 406 449 530 628 697 717 765 835 866 875 891 953 981 995 1031 1054 1111 1152 1180 1236 1277 1288 1372 1414 2826 2848 2927 2937 3014 3083", "structure_Å": "C1 0.00 0.00 1.89; H2 0.74 -0.14 2.72; C3 -1.14 -1.00 2.11; H4 -0.89 -2.05 2.33; C5 -2.23 -0.39 2.78; H6 -2.86 -0.94 3.47; H7 -3.69 -0.41 1.80; C8 -1.93 1.07 2.99; H9 -2.81 1.73 2.84; H10 -1.64 1.18 4.05; C11 -0.73 1.36 2.05; H12 -0.06 2.13 2.47; Al(s) 1.05 -0.34 0.15; Al(s) -1.99 -1.33 0.15; Al(s) -4.74 -0.37 0.40; Al(s) -1.28 2.04 0.25"}}, "run_times": ["a search for a fragment's poses with the learned potential PET-MAD (100 atoms): 524 s on 16 vCPUs (AMD EPYC).", "a search for a step's saddles with the learned potential PET-MAD (100 atoms): 1,066 s on 16 vCPUs (AMD EPYC).", "rev-vdW-DF2 search for a saddle and its ends in our DFT code, with the learned potential PET-MAD choosing the steps (100 atoms): 1,482 s on 16 vCPUs (Intel Xeon).", "rev-vdW-DF2 relaxation of a slab in our DFT code (88 atoms): 45 s on 16 vCPUs (AMD EPYC).", "rev-vdW-DF2 single point on a slab in our DFT code, with a search for lower electronic states, 3 runs (88 to 100 atoms): 29 to 243 s each on 16 vCPUs (AMD EPYC).", "r²SCAN+rVV10 single point on a slab in our DFT code, with a search for lower electronic states, 2 runs (88 to 100 atoms): 112 to 245 s each on 16 vCPUs (AMD EPYC, Intel Xeon).", "optB88-vdW single point on a slab in our DFT code, with a search for lower electronic states, 2 runs (88 to 100 atoms): 32 to 59 s each on 16 vCPUs (AMD EPYC).", "RPBE single point on a slab in our DFT code, with a search for lower electronic states, 2 runs (88 to 100 atoms): 34 to 141 s each on 16 vCPUs (AMD EPYC, Intel Xeon).", "searches for saddles and their ends with a learned potential, and not DFT (100 atoms): 27 s on one shared H100.", "rev-vdW-DF2 force constants of an adsorbate by finite differences in our DFT code, 2 runs (100 atoms): 812 to 918 s each on 16 vCPUs (AMD EPYC)."]}